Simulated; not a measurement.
{"series": "Mn adatoms at steps of Pd", "what_changes": "the step", "about": "These values are gathered from the members' own records, and the series may have further members that aren't given here. A pair of members is compared in the methods that have both. The methods disagree on it if two put it in opposite orders, each by more than any stated margin, and it's otherwise too close to tell if one is within that margin. Signs are counted likewise. A percentage is null where the mean size is within the margin. Agreement between methods doesn't show that they're right.", "quantities": [{"quantity": "barrier for hopping along the step's foot, in eV", "methods_and_checks": ["Plane-wave PAW in the DFT code. Sites and paths were searched on a learned potential that was corrected to each member's first method, and were converged in every semilocal one, while any hybrid's values are single points. The steps lie only four to six rows apart, and wider terraces weren't tried. That, the slab's thinness and its k-mesh can each move a small value by a large part of itself. A barrier for hopping is the highest saddle on the lowest route that was found from the adatom's lowest site to a copy of it, less that site's energy. Against 5 measured barriers along steps, r²SCAN+rVV10's median error is 35% (0.27 eV), and against 10 measured Ehrlich–Schwoebel barriers it is 0.15 eV (120% of their mean size), with 0.68 eV the worst. PBEsol's are 39% and 136%, and RPBE's 30% and 98%. Always guessing the median measured value would err by 18% and 0.05 eV (44%), so both miss our marks. It was noticed afterwards that one measured descent probably counts from a trap at the step's brink. Counted so, r²SCAN+rVV10's median error falls to 0.10 eV (85%), which still misses. Real steps have kinks, at which descent can be easier."], "members": [{"member": "a B step (with a triangular microfacet) of Pd(111)", "note": "Its own record lists a doubt.", "PBEsol": 0.327, "r²SCAN+rVV10": 0.301, "RPBE": 0.269}, {"member": "a close-packed step of Pd(100)", "note": "Its own record lists a doubt.", "PBEsol": 0.539, "r²SCAN+rVV10": 0.494, "RPBE": 0.453}, {"member": "an A step (with a square microfacet) of Pd(111)", "note": "Its own record lists a doubt.", "PBEsol": 0.464, "r²SCAN+rVV10": 0.378, "RPBE": 0.383}], "agreement": {"margin": 0.02, "all methods": {"on_each_member's_sign": {"agree": 3, "disagree": 0}, "on_each_pair's_order": {"agree": 3, "disagree": 0}}, "r²SCAN+rVV10 against PBEsol": {"on_each_member's_sign": {"agree": 3, "disagree": 0}, "on_each_pair's_order": {"agree": 3, "disagree": 0}, "mean_difference": -0.0523, "mean_absolute_difference_as_percent_of_the_mean_size": 11.8, "mean_absolute_difference_in_changes_between_members_as_percent_of_their_mean_size": 28.3}, "RPBE against PBEsol": {"on_each_member's_sign": {"agree": 3, "disagree": 0}, "on_each_pair's_order": {"agree": 3, "disagree": 0}, "mean_difference": -0.075, "mean_absolute_difference_as_percent_of_the_mean_size": 16.9, "mean_absolute_difference_in_changes_between_members_as_percent_of_their_mean_size": 13.2}}}, {"quantity": "Ehrlich–Schwoebel barrier, by a hop, in eV", "methods_and_checks": ["Plane-wave PAW in the DFT code. Sites and paths were searched on a learned potential that was corrected to each member's first method, and were converged in every semilocal one, while any hybrid's values are single points. The steps lie only four to six rows apart, and wider terraces weren't tried. That, the slab's thinness and its k-mesh can each move a small value by a large part of itself. An Ehrlich–Schwoebel barrier is the descent's saddle less that of the terrace's hop. Against 5 measured barriers along steps, r²SCAN+rVV10's median error is 35% (0.27 eV), and against 10 measured Ehrlich–Schwoebel barriers it is 0.15 eV (120% of their mean size), with 0.68 eV the worst. PBEsol's are 39% and 136%, and RPBE's 30% and 98%. Always guessing the median measured value would err by 18% and 0.05 eV (44%), so both miss our marks. It was noticed afterwards that one measured descent probably counts from a trap at the step's brink. Counted so, r²SCAN+rVV10's median error falls to 0.10 eV (85%), which still misses. Real steps have kinks, at which descent can be easier."], "members": [{"member": "a B step (with a triangular microfacet) of Pd(111)", "note": "Its own record lists a doubt.", "PBEsol": 0.659, "r²SCAN+rVV10": 0.612, "RPBE": 0.527}, {"member": "a close-packed step of Pd(100)", "note": "Its own record lists a doubt.", "PBEsol": 0.36, "r²SCAN+rVV10": 0.419, "RPBE": 0.301}, {"member": "an A step (with a square microfacet) of Pd(111)", "note": "Its own record lists a doubt.", "PBEsol": 0.577, "r²SCAN+rVV10": 0.636, "RPBE": 0.498}], "agreement": {"margin": 0.02, "all methods": {"on_each_member's_sign": {"agree": 3, "disagree": 0}, "on_each_pair's_order": {"agree": 2, "disagree": 1}}, "r²SCAN+rVV10 against PBEsol": {"on_each_member's_sign": {"agree": 3, "disagree": 0}, "on_each_pair's_order": {"agree": 2, "disagree": 1}, "mean_difference": 0.0237, "mean_absolute_difference_as_percent_of_the_mean_size": 10.3, "mean_absolute_difference_in_changes_between_members_as_percent_of_their_mean_size": 35.5}, "RPBE against PBEsol": {"on_each_member's_sign": {"agree": 3, "disagree": 0}, "on_each_pair's_order": {"agree": 3, "disagree": 0}, "mean_difference": -0.09, "mean_absolute_difference_as_percent_of_the_mean_size": 16.9, "mean_absolute_difference_in_changes_between_members_as_percent_of_their_mean_size": 24.4}}}, {"quantity": "Ehrlich–Schwoebel barrier, by exchange, in eV", "methods_and_checks": ["Plane-wave PAW in the DFT code. Sites and paths were searched on a learned potential that was corrected to each member's first method, and were converged in every semilocal one, while any hybrid's values are single points. The steps lie only four to six rows apart, and wider terraces weren't tried. That, the slab's thinness and its k-mesh can each move a small value by a large part of itself. An Ehrlich–Schwoebel barrier is the descent's saddle less that of the terrace's hop. Against 5 measured barriers along steps, r²SCAN+rVV10's median error is 35% (0.27 eV), and against 10 measured Ehrlich–Schwoebel barriers it is 0.15 eV (120% of their mean size), with 0.68 eV the worst. PBEsol's are 39% and 136%, and RPBE's 30% and 98%. Always guessing the median measured value would err by 18% and 0.05 eV (44%), so both miss our marks. It was noticed afterwards that one measured descent probably counts from a trap at the step's brink. Counted so, r²SCAN+rVV10's median error falls to 0.10 eV (85%), which still misses. Real steps have kinks, at which descent can be easier."], "members": [{"member": "a B step (with a triangular microfacet) of Pd(111)", "note": "Its own record lists a doubt.", "PBEsol": 0.185, "r²SCAN+rVV10": 0.198, "RPBE": 0.127}, {"member": "a close-packed step of Pd(100)", "note": "Its own record lists a doubt.", "PBEsol": -0.157, "r²SCAN+rVV10": 0.012, "RPBE": -0.191}, {"member": "an A step (with a square microfacet) of Pd(111)", "note": "Its own record lists a doubt.", "PBEsol": 0.294, "r²SCAN+rVV10": 0.37, "RPBE": 0.21}], "agreement": {"margin": 0.02, "all methods": {"on_each_member's_sign": {"agree": 2, "disagree": 0, "too_close_to_tell": 1}, "on_each_pair's_order": {"agree": 3, "disagree": 0}}, "r²SCAN+rVV10 against PBEsol": {"on_each_member's_sign": {"agree": 2, "disagree": 0, "too_close_to_tell": 1}, "on_each_pair's_order": {"agree": 3, "disagree": 0}, "mean_difference": 0.086, "mean_absolute_difference_as_percent_of_the_mean_size": 40.6, "mean_absolute_difference_in_changes_between_members_as_percent_of_their_mean_size": 34.6}, "RPBE against PBEsol": {"on_each_member's_sign": {"agree": 3, "disagree": 0}, "on_each_pair's_order": {"agree": 3, "disagree": 0}, "mean_difference": -0.0587, "mean_absolute_difference_as_percent_of_the_mean_size": 27.7, "mean_absolute_difference_in_changes_between_members_as_percent_of_their_mean_size": 11.1}}}, {"quantity": "energy at the step's foot, from the terrace, in eV", "methods_and_checks": ["Plane-wave PAW in the DFT code. Sites and paths were searched on a learned potential that was corrected to each member's first method, and were converged in every semilocal one, while any hybrid's values are single points. The steps lie only four to six rows apart, and wider terraces weren't tried. That, the slab's thinness and its k-mesh can each move a small value by a large part of itself. It is negative where the step's foot binds the adatom more strongly than the terrace does. It wasn't checked against measurements."], "members": [{"member": "a B step (with a triangular microfacet) of Pd(111)", "note": "Its own record lists a doubt.", "PBEsol": -0.831, "r²SCAN+rVV10": -0.805, "RPBE": -0.68}, {"member": "a close-packed step of Pd(100)", "note": "Its own record lists a doubt.", "PBEsol": -0.429, "r²SCAN+rVV10": -0.421, "RPBE": -0.337}, {"member": "an A step (with a square microfacet) of Pd(111)", "note": "Its own record lists a doubt.", "PBEsol": -0.924, "r²SCAN+rVV10": -0.874, "RPBE": -0.76}], "agreement": {"margin": 0.02, "all methods": {"on_each_member's_sign": {"agree": 3, "disagree": 0}, "on_each_pair's_order": {"agree": 3, "disagree": 0}}, "r²SCAN+rVV10 against PBEsol": {"on_each_member's_sign": {"agree": 3, "disagree": 0}, "on_each_pair's_order": {"agree": 3, "disagree": 0}, "mean_difference": 0.028, "mean_absolute_difference_as_percent_of_the_mean_size": 3.8, "mean_absolute_difference_in_changes_between_members_as_percent_of_their_mean_size": 8.5}, "RPBE against PBEsol": {"on_each_member's_sign": {"agree": 3, "disagree": 0}, "on_each_pair's_order": {"agree": 3, "disagree": 0}, "mean_difference": 0.136, "mean_absolute_difference_as_percent_of_the_mean_size": 18.6, "mean_absolute_difference_in_changes_between_members_as_percent_of_their_mean_size": 14.5}}}, {"quantity": "adsorption energy at the step's foot, in eV", "methods_and_checks": ["Plane-wave PAW in the DFT code. Sites and paths were searched on a learned potential that was corrected to each member's first method, and were converged in every semilocal one, while any hybrid's values are single points. The steps lie only four to six rows apart, and wider terraces weren't tried. That, the slab's thinness and its k-mesh can each move a small value by a large part of itself. An adsorption energy is from the clean slab and the free atom, and is negative where the atom binds. Against 26 measured adsorption energies of metal atoms, nearly all on metals, r²SCAN+rVV10's median error is 26% (0.53 eV; always guessing the measured median gives 15%), and it binds too strongly in 21. That misses our mark of 10%."], "members": [{"member": "a B step (with a triangular microfacet) of Pd(111)", "note": "Its own record lists a doubt.", "PBEsol": -4.806, "r²SCAN+rVV10": -4.527, "RPBE": -3.734}, {"member": "a close-packed step of Pd(100)", "note": "Its own record lists a doubt.", "PBEsol": -4.918, "r²SCAN+rVV10": -4.643, "RPBE": -3.835}, {"member": "an A step (with a square microfacet) of Pd(111)", "note": "Its own record lists a doubt.", "PBEsol": -4.908, "r²SCAN+rVV10": -4.627, "RPBE": -3.829}], "agreement": {"margin": 0.02, "all methods": {"on_each_member's_sign": {"agree": 3, "disagree": 0}, "on_each_pair's_order": {"agree": 2, "disagree": 0, "too_close_to_tell": 1}}, "r²SCAN+rVV10 against PBEsol": {"on_each_member's_sign": {"agree": 3, "disagree": 0}, "on_each_pair's_order": {"agree": 2, "disagree": 0, "too_close_to_tell": 1}, "mean_difference": 0.278, "mean_absolute_difference_as_percent_of_the_mean_size": 5.7, "mean_absolute_difference_in_changes_between_members_as_percent_of_their_mean_size": 5.4}, "RPBE against PBEsol": {"on_each_member's_sign": {"agree": 3, "disagree": 0}, "on_each_pair's_order": {"agree": 2, "disagree": 0, "too_close_to_tell": 1}, "mean_difference": 1.08, "mean_absolute_difference_as_percent_of_the_mean_size": 22.1, "mean_absolute_difference_in_changes_between_members_as_percent_of_their_mean_size": 9.8}}}]}